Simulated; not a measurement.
{"formula": "Cu3NbSe4", "space_group": "P-43m", "property": "elastic stiffness", "method": {"name": "r²SCAN, from the stresses under strains of about 1% with the atoms relaxed, at 0 K", "program": "dft", "known_error": "In our tests of r²SCAN on semiconductors and insulators without moments, the bulk modulus was typically 6% from the measured one (167 crystals), and the shear modulus 4%, mostly too high (57)."}, "notes": ["The constants are the independent ones, in Voigt's notation.", "The first three moduli are a polycrystal's, as Hill's means of Reuss's and Voigt's bounds, and they give the sound speeds and the Debye temperature. The hydrostatic bulk modulus is a single crystal's, in the limit of zero pressure. The minimum conductivity is Cahill's estimate of what vibrations alone would carry in the same solid fully disordered, at high temperature, and isn't the crystal's.", "An elastically stable crystal can still have unstable vibrations.", "The remaining notes are on the crystal's structure and ground state.", "r²SCAN puts Cu's and Ag's filled d levels too high, so such a compound's gap is typically 0.6 to 1.1 eV too narrow, and can close."], "structure": {"cell": {"a": 5.663}, "sites": [["Cu", "3c", 0, 0.5, 0.5], ["Nb", "1b", 0.5, 0.5, 0.5], ["Se", "4e", 0.2505, 0.2505, 0.2505]], "relaxed_in": "r²SCAN", "starting_structure": "a calculated one from the Materials Project"}, "values": {"bulk_modulus_GPa": 38.3, "shear_modulus_GPa": 24.9, "young_modulus_GPa": 61.4, "poisson_ratio": 0.23, "elastically_stable": true, "elastic_constants_GPa": {"C11": 82.6, "C12": 16.2, "C44": 20.5}, "density_g_per_cm3": 5.48, "hydrostatic_bulk_modulus_GPa": 38.3, "bulk_modulus_bounds_GPa": [38.3, 38.3], "shear_modulus_bounds_GPa": [24.2, 25.6], "universal_anisotropy_index": 0.28, "bulk_over_shear_modulus": 1.54, "young_moduli_along_x_y_z_GPa": [77.3, 77.3, 77.3], "linear_compressibilities_along_x_y_z_per_TPa": [8.7, 8.7, 8.7], "longitudinal_sound_speed_km_per_s": 3.61, "transverse_sound_speed_km_per_s": 2.13, "mean_sound_speed_km_per_s": 2.36, "debye_temperature_K": 248, "minimum_lattice_thermal_conductivity_W_per_m_K": 0.55}, "ground_state": {"method": "r²SCAN", "program": "dft", "energy_above_hull_meV_per_atom": 0, "magnetic_order": "none"}, "run_times": {"this_property": ["r²SCAN relaxation in a fixed cell for the elastic constants, 3 runs (8 atoms, 5×5×5 k-mesh): from 11 s (1 step) to 95 s (6 steps) on 4 vCPUs (AMD EPYC), summing to 3.1 min."]}}